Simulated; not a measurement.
{"material": "amorphous Al₄₆Hf₂₈Si₂₀La₆ oxide", "family": "amorphous high-κ oxides", "design": {"base": "Al", "second": "Si", "second_percent": 20, "third": "Hf", "third_percent": 28, "fourth": "La", "fourth_percent": 6, "nitrogen": 0}, "nominal_atomic_percent": {"Al": 16.79, "Hf": 10.22, "La": 2.19, "O": 63.5, "Si": 7.3}, "method": "One cell of this glass, which learned potentials quenched from the melt and DFT then relaxed. One cell's values scatter about the glass's. Springs kept the hot anions from pairing. So fast a quench leaves more disorder than a real glass has, and the composition may really crystallise or unmix. VASP then calculated the cells in r²SCAN+rVV10 at one k-point, without spin. A cell counts as relaxed if no force is over 0.15 eV/Å. A learned potential proposes how the ions follow a strain or a field, and directions in which it slides are pinned. That can leave one cell's modulus a fifth too high. The moduli are Voigt's averages, an upper bound. Neighbours are counted within 1.32 times the cation's usual distance to its three nearest anions, and their means are over the cations. The mean bond length averages each kind of bond's median. The formation energy is from the elements' crystals and molecules, whose runs had their own cutoff and k-meshes, with no correction. The electrons' responses are plain r²SCAN's. The spectrum is of independent electrons on a finer mesh, with the empty bands raised by HSE06's shift. Tauc's line is fitted where α is 30,000 to 200,000 per cm, and no gap is given where it ends well below the cells' lowest transitions. The index is at 633 nm, from ε∞ in a finite field, with that spectrum's dispersion.", "check_against_measurements": {"summary": "Against measurements on dense films and bulk glasses of oxides and oxynitrides, this method's mean error, and its root-mean-square error in a change, were: density 1% low and 5% (45 cases); Young's modulus 18% low and 21% (29 cases); index 1% high and 3% (34 cases); dielectric constant κ 3% low and 37% (76 cases); Tauc gap 13% low and 23% (31 cases, and 1 with no value). Over amorphous materials of all sorts, they were 1% high and 2% for 50 bond lengths, and 1% high and 13% for 53 coordination numbers. No formation energy or thermal conductivity was compared.", "properties": {"density": {"bar": "met", "least_change_taken_as_resolved": "12%"}, "Young's modulus": {"bar": "missed, with an error in a change of 21% (23% among films), against a bar of 11% and 64% for predicting no change", "least_change_taken_as_resolved": "26%"}, "refractive index": {"bar": "missed, with an error in a change of 4.1% among films, against a bar of 3.5% and 19% for predicting no change", "least_change_taken_as_resolved": "7%"}, "dielectric constant κ": {"bar": "missed, with an error in a change of 37% (45% among films), against a bar of 15% and 90% for predicting no change", "least_change_taken_as_resolved": "57%"}, "Tauc gap": {"bar": "missed, with an error in a change of 23%, against a bar of 9% and 39% for predicting no change", "least_change_taken_as_resolved": "26%"}, "mean bond length": {"bar": "missed, with an error in a change of 2.7% among films, against a bar of 2% and 22% for predicting no change", "least_change_taken_as_resolved": "4%"}, "mean coordination number": {"bar": "missed, with an error in a change of 13% (15% among films), against a bar of 10% and 69% for predicting no change", "least_change_taken_as_resolved": "17%"}}}, "atoms_in_the_cell": {"Al": 16, "Hf": 10, "La": 2, "O": 61, "Si": 7}, "density_g_per_cm3": 4.981, "youngs_modulus_gpa": 109.821, "mean_coordination": 5.029, "mean_bond_length_angstrom": 1.934, "formation_energy_ev_per_atom": -3.326, "static_dielectric_constant": 9.665, "refractive_index": 1.762, "tauc_gap_ev": 6.004, "bulk_modulus_gpa": 95.373, "shear_modulus_gpa": 41.978, "electronic_dielectric_constant": 3.044, "hse06_gap_between_levels_at_gamma_ev": 5.68, "failures": [], "structure_from_the_learned_potential": {"cubic_cell_side_angstrom": 10.735, "positions_angstrom": {"Al": [[1.168, 4.641, 3.733], [1.205, 1.802, 3.369], [8.75, 0.47, 5.113], [0.52, 7.559, 2.225], [5.91, 5.047, 7.088], [4.594, 9.333, 9.743], [4.296, 8.981, 6.719], [1.283, 1.068, 10.653], [3.266, 0.803, 5.332], [2.105, 7.501, 5.425], [3.785, 3.233, 2.898], [9.504, 1.033, 9.16], [9.574, 8.322, 8.906], [0.211, 3.392, 7.805], [4.945, 3.51, 5.345], [8.234, 8.159, 3.393]], "Hf": [[0.747, 10.397, 7.48], [0.498, 9.822, 4.146], [3.586, 3.854, 10.478], [2.168, 7.528, 9.222], [3.541, 1.173, 8.733], [7.185, 10.265, 7.998], [5.782, 5.383, 2.262], [9.356, 10.65, 1.693], [8.864, 5.288, 2.495], [2.941, 6.548, 1.222]], "La": [[6.781, 2.359, 0.201], [5.156, 8.838, 3.753]], "O": [[8.78, 2.175, 4.718], [7.897, 4.656, 9.723], [7.255, 6.474, 3.072], [4.119, 4.815, 6.384], [4.544, 7.028, 2.367], [7.375, 8.293, 4.936], [10.394, 3.979, 9.336], [2.245, 2.457, 10.09], [0.596, 8.564, 8.567], [6.347, 9.181, 10.063], [4.125, 0.156, 10.616], [7.773, 1.212, 9.135], [8.972, 9.9, 3.777], [2.23, 6.583, 7.324], [5.595, 4.738, 0.209], [8.277, 8.264, 7.573], [2.096, 0.84, 1.48], [3.723, 8.011, 10.606], [10.496, 1.013, 2.876], [3.893, 2.301, 4.611], [10.352, 0.061, 5.764], [9.639, 7.178, 2.934], [2.019, 3.284, 2.863], [9.713, 5.271, 0.769], [1.861, 3.904, 7.427], [6.215, 3.466, 6.459], [1.829, 0.079, 9.301], [5.146, 10.722, 8.359], [1.36, 5.891, 2.464], [10.733, 1.654, 8.074], [1.39, 9.057, 6.026], [4.699, 2.766, 9.254], [2.766, 5.611, 10.055], [7.697, 0.902, 1.475], [5.068, 4.229, 3.72], [7.368, 4.085, 1.986], [10.05, 4.466, 3.901], [7.407, 8.847, 1.914], [8.87, 8.834, 10.555], [7.003, 6.829, 0.201], [3.704, 4.649, 1.664], [4.423, 10.285, 5.53], [5.725, 5.805, 8.641], [3.837, 7.776, 5.479], [0.725, 2.778, 4.821], [4.345, 2.206, 1.508], [7.49, 0.164, 6.254], [9.7, 6.576, 9.185], [5.968, 8.601, 7.095], [4.35, 10.458, 2.498], [9.853, 3.895, 6.54], [10.261, 0.941, 0.045], [0.126, 9.299, 2.134], [2.013, 0.427, 4.153], [1.883, 5.537, 5.149], [1.46, 8.021, 3.805], [9.5, 10.176, 8.395], [2.568, 0.902, 6.963], [1.306, 7.529, 0.544], [3.503, 8.808, 8.298], [6.936, 6.174, 6.29]], "Si": [[9.909, 3.228, 5.099], [3.721, 0.644, 1.393], [2.521, 5.121, 6.653], [7.387, 8.437, 0.33], [6.582, 5.586, 9.949], [7.202, 7.724, 6.455], [9.507, 5.171, 9.893]]}}, "structure_relaxed_by_dft": {"cubic_cell_side_angstrom": 10.692, "positions_angstrom": {"Al": [[1.162, 4.591, 3.725], [1.209, 1.773, 3.279], [8.713, 0.471, 5.089], [0.517, 7.523, 2.189], [5.878, 5.005, 7.091], [4.552, 9.309, 9.697], [4.259, 8.923, 6.699], [1.242, 1.064, 10.611], [3.235, 0.789, 5.293], [2.115, 7.46, 5.286], [3.795, 3.238, 2.921], [9.459, 1.032, 9.097], [9.545, 8.299, 8.853], [0.241, 3.369, 7.783], [4.974, 3.459, 5.347], [8.214, 8.118, 3.405]], "Hf": [[0.747, 10.332, 7.422], [0.481, 9.774, 4.089], [3.552, 3.821, 10.507], [2.145, 7.484, 9.22], [3.496, 1.184, 8.691], [7.141, 10.218, 7.965], [5.784, 5.362, 2.263], [9.262, 10.587, 1.666], [8.854, 5.289, 2.492], [2.939, 6.552, 1.266]], "La": [[6.756, 2.364, 0.18], [5.158, 8.824, 3.742]], "O": [[8.738, 2.178, 4.719], [7.867, 4.658, 9.674], [7.255, 6.475, 3.05], [4.129, 4.791, 6.349], [4.579, 7.032, 2.365], [7.351, 8.248, 4.939], [10.363, 3.951, 9.314], [2.202, 2.45, 10.061], [0.597, 8.534, 8.504], [6.307, 9.163, 10.027], [4.079, 0.172, 10.569], [7.729, 1.209, 9.095], [8.921, 9.861, 3.769], [2.249, 6.515, 7.371], [5.569, 4.714, 0.222], [8.225, 8.223, 7.572], [2.06, 0.858, 1.491], [3.707, 7.995, 10.584], [10.431, 0.995, 2.852], [3.89, 2.284, 4.598], [10.319, 0.07, 5.722], [9.645, 7.154, 3.014], [2.032, 3.267, 2.814], [9.691, 5.314, 0.757], [1.895, 3.841, 7.388], [6.197, 3.402, 6.517], [1.798, 0.076, 9.269], [5.106, 10.69, 8.323], [1.329, 5.842, 2.449], [0.004, 1.639, 8.023], [1.312, 8.94, 5.929], [4.656, 2.77, 9.233], [2.758, 5.587, 10.087], [7.601, 0.899, 1.493], [5.111, 4.193, 3.739], [7.37, 4.08, 1.972], [10.001, 4.458, 3.9], [7.425, 8.834, 1.907], [8.834, 8.815, 10.49], [6.968, 6.812, 0.212], [3.723, 4.674, 1.724], [4.384, 10.227, 5.513], [5.675, 5.813, 8.618], [3.834, 7.717, 5.457], [0.742, 2.781, 4.747], [4.308, 2.229, 1.486], [7.441, 0.146, 6.21], [9.693, 6.556, 9.116], [5.926, 8.545, 7.085], [4.328, 10.449, 2.497], [9.862, 3.903, 6.518], [10.181, 0.938, 0.037], [0.065, 9.247, 2.086], [1.992, 0.419, 4.118], [1.882, 5.529, 5.13], [1.592, 8.035, 3.646], [9.453, 10.138, 8.336], [2.529, 0.869, 6.915], [1.288, 7.509, 0.527], [3.455, 8.79, 8.267], [6.934, 6.109, 6.294]], "Si": [[9.884, 3.22, 5.082], [3.69, 0.662, 1.385], [2.533, 5.097, 6.642], [7.356, 8.415, 0.324], [6.54, 5.574, 9.918], [7.165, 7.668, 6.45], [9.48, 5.164, 9.843]]}}, "run_times": ["melt and quench on the learned potential PET-MAD-S 1.6 (with VASP's single points, to correct its pressure), 6 runs (96 to 104 atoms): 9,882 to 11,354 s each on 4 vCPUs (AMD EPYC).", "r²SCAN+rVV10 relaxation in VASP, 6 runs (96 to 104 atoms): 275 to 551 s each on 16 vCPUs (AMD EPYC, Intel Xeon).", "r²SCAN response to a field in VASP, 4 runs (96 to 101 atoms): 1,489 to 2,055 s each on 16 vCPUs (AMD EPYC).", "r²SCAN+rVV10 force constants in VASP, 4 runs (96 to 101 atoms): 424 to 991 s each on 16 vCPUs (AMD EPYC, Intel Xeon).", "r²SCAN+rVV10 elastic constants in VASP, 6 runs (96 to 104 atoms): 784 to 2,797 s each on 16 vCPUs (AMD EPYC).", "HSE06 levels in VASP, 4 runs (96 to 101 atoms): 220 to 248 s each on 16 vCPUs (AMD EPYC).", "r²SCAN optical spectrum in VASP, 4 runs (96 to 101 atoms): 485 to 686 s each on 16 vCPUs (AMD EPYC)."]}